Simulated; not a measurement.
{"property": "hyperfine couplings of a paramagnetic defect, as ESR and ENDOR would see them", "host": "zinc-blende InP", "formula": "InP", "defect": "Mn on a site of In", "symbol": "Mn_In", "charge": 0, "spin_S": "2", "method": "Every coupling is calculated by DFT, and not measured, in the plane-wave PAW program VASP 6.6.1 (a patched build), with the tensors as in Szász, Hornos, Marsman and Gali (Phys. Rev. B 88, 075202). Each is under its method's name: the screened hybrid HSE06; DD-PBE0, an unscreened hybrid with a share of 1/ε∞ = 0.103 of exact exchange (with ε∞ from r²SCAN in our DFT code); the meta-GGA r²SCAN; or the GGA PBEsol. With less exact exchange a trapped carrier tends to spread further. The cell has 216 sites, on r²SCAN's lattice from our DFT code, with one mean-value k-point, a cutoff of 400 eV and the PAW files In, Mn_pv and P_GW. The starting structure and the spin came from an earlier search over sites, shapes and spins, in r²SCAN and HSE06 in our DFT code. HSE06 relaxed it at that spin, aiming at forces under 0.05 eV/Å. Each method was then made self-consistent at that one structure and spin, from HSE06's orbitals. To show the one k-point's error, which is probably smaller in the hybrids, PBEsol was also run on a 2×2×2 Monkhorst–Pack mesh. The contact term includes VASP's perturbative term for the core's polarisation at Mn, which VASP finds with a GGA's potential in every method. It leaves out the frozen core's polarisation at In and P. No quadrupole coupling is given for In, as the field gradient there depends too much on the PAW file or on spin–orbit coupling. No zero-field splitting is given, since this method can't give one for spins on heavier atoms or on separate anions. The calculation is scalar-relativistic, with no spin–orbit coupling, and so has no g shift and no orbital term. It has no vibrations either. Nuclear spins, moments and abundances are from EasySpin's table, after Stone (IAEA INDC(NDS)-0658 and 0650).", "lab_check": "For transition-metal guests' own nuclei, the method missed its check against 28 measured couplings: HSE06's median error in a coupling's size was 39%, with 8 within 30%. DD-PBE0's was 39%, r²SCAN's 51% and PBEsol's 48%. Even the 16 d³ and d⁵ ions of V to Fe, which have little orbital moment, were all too small in size in HSE06, by 30 to 57%. The 5 d⁷ and d⁸ ions of Co, Ni and Cu, whose orbital term is left out, were all too large, by 15 to 216%. For nuclei other than transition-metal guests' own, the method passed its check against 73 measured couplings of 45 centres: HSE06's median error in a coupling's size was 7%, with 65 within 30%. DD-PBE0's was 7%, r²SCAN's 10% and PBEsol's 19%. HSE06's median error in 16 measured quadrupole couplings' sizes was 8%, and 58 of 71 centres had the point group of their source's model. Signs weren't checked, and many of the measured values were read from abstracts or from others' tables. Another 8 measured centres have no finished calculation.", "known_error": "In tests in HSE06 on a few centres, the largest coupling of the atom with the most spin changed by up to 7% in a cell twice as large (5 centres, in SiC, AlN, Si₃N₄ and HfO₂), by up to 3% with a higher cutoff and finer grids (9 centres), and by under 1% when relaxed further (10). In the first two of those tests, weaker couplings changed by up to 11% and 6%. All of those were at the Γ point. For five more centres in smaller cells of InGaZnO₄, In₂O₃ and ZnO, three of them at a mean-value point, the higher cutoff and finer grids changed none by over 4%. In narrower gaps the spin reaches further, and the errors are larger: for Se⁺ in Si, in PBEsol, 512 sites on a mesh changed the nearest Si's coupling by about 20%, and a weaker one by over a factor of two. Each PAW file was tested on a few small radicals or free ions, against all-electron X2C in PySCF in the same functional, with the coupling's operator by our own code. Each isotope below has VASP's error in a for the worst test with s-like spin, and for the worst with pure p or d spin, whose a comes from polarisation alone, where there was such a test. Those errors are percentages of the all-electron HSE06 value, and a positive one lies on the side away from zero. With p or d spin, much of r²SCAN's and PBEsol's difference from HSE06 in a is this error in the core's treatment, so b and the atoms' spins compare the functionals more fairly. The field gradients weren't tested in that way. Quadrupole couplings of B, Zn, Ga, Ge and In may be somewhat off. Searching 47 defects again, with three times the random moves, found a state that was over 0.1 eV lower at 5 of their 154 stable charges (3%), all in oxides.", "definitions": "Couplings are for H = S·A·I, with the state's whole spin S, and include the sign of the isotope's magnetic moment. The isotropic part a is the contact term. The axial part b is half of the dipolar principal value of largest size, so an axial tensor has a + 2b along its axis and a − b across it. At g = 2, 28.0 MHz splits a line by 1 mT. Vzz is the electric field gradient's principal value of largest size, and η is |Vxx − Vyy|/|Vzz|. In the methods other than HSE06, b and Vzz are from the principal values whose axes lie nearest to HSE06's. An atom's spin is the net spin, in electrons, of all the space that is nearer to it than to any other atom, so a vacancy's is shared among its neighbours. The parts by angular momentum are those within its PAW sphere, which misses much of a diffuse orbital and can take in some of a neighbour's. Places are in Å from the defect's middle. They and the axes are in the Cartesian frame of the primitive cell below. A small v is a vacancy.", "notes": ["In PBEsol on the mesh a level is partly filled, or a filled one lies above an empty one, so there the state isn't a gapped ground state at this spin.", "Spin lies in the d shell of Mn. Except in high-spin d⁵ and octahedral d³, the missing orbital term can change its couplings by up to a factor of three, or even their sign."], "structure_in_HSE06": {"in_words": "One Mn lies on a 4-fold site of In, with 4 P at 2.46 to 2.49 Å.", "atoms_as_element_x_y_z_spin": ["Mn 0.00 0.00 0.00 4.58", "P -1.44 1.41 -1.41 -0.04", "P 1.40 -1.46 -1.41 -0.04", "P 1.39 1.41 1.47 -0.04", "P -1.42 -1.44 1.46 -0.16"]}, "spin_on_all_atoms_by_element": {"HSE06": {"In": 0.13, "Mn": 4.58, "P": -0.71}, "DD-PBE0": {"In": 0.14, "Mn": 4.38, "P": -0.52}, "r²SCAN": {"In": 0.15, "Mn": 4.39, "P": -0.55}, "PBEsol": {"In": 0.17, "Mn": 4.14, "P": -0.32}, "PBEsol on the mesh": {"In": 0.17, "Mn": 4.14, "P": -0.31}}, "isotopes": {"⁵⁵Mn": {"I": "5/2", "γ/2π_MHz/T": 10.529, "Q_barn": 0.33, "natural_abundance_percent": 100.0, "tests_on_radicals": {"with pure d spin": {"all_electron_a_in_HSE06_MHz": -291, "VASP's_error_percent": {"HSE06": -9, "r²SCAN": 13, "PBEsol": 0}}}}, "³¹P": {"I": "1/2", "γ/2π_MHz/T": 17.251, "natural_abundance_percent": 100.0, "tests_on_radicals": {"with s-like spin": {"all_electron_a_in_HSE06_MHz": 1159, "VASP's_error_percent": {"HSE06": 2, "r²SCAN": -4, "PBEsol": 3}}, "with pure p spin": {"all_electron_a_in_HSE06_MHz": 131, "VASP's_error_percent": {"HSE06": 14, "r²SCAN": -21, "PBEsol": 31}}, "VASP's_error_in_b_in_HSE06_percent": -1}}, "¹¹⁵In": {"I": "9/2", "γ/2π_MHz/T": 9.386, "Q_barn": 0.77, "natural_abundance_percent": 95.71, "tests_on_radicals": {"with s-like spin": {"all_electron_a_in_HSE06_MHz": 3007, "VASP's_error_percent": {"HSE06": -1, "r²SCAN": 1, "PBEsol": 4}}, "with pure p spin": {"all_electron_a_in_HSE06_MHz": -489, "VASP's_error_percent": {"HSE06": 8, "r²SCAN": 53, "PBEsol": 2}}, "VASP's_error_in_b_in_HSE06_percent": 2}}}, "about_the_shells": "No symmetry was imposed on the runs. The approximate point group has those of the crystal's operations that keep the nearby atoms within 0.07 Å (0.2 Å in a flexible network, if its bonds match), and the main spins and their couplings within 15%, in HSE06 or on a mesh if one was run. Spins and tensors are averaged over it, since the supercell and its k-point often have less symmetry than the defect. Where they split like nuclei by more than that, the group found is too low. A shell is the nuclei of one element that lie about as far from the defect's middle and whose principal values match within about 5% of the largest, by symmetry or by chance. Its values are their mean, and its place, neighbours and axis are those of one of them. Only the defect's own atoms, those with the most spin and the most strongly coupled are given, and none that lies nearly as close to the defect's image in the next cell. The values are for one frozen structure, whose spin can be gathered on fewer atoms than ESR finds. A real centre that hops or tunnels between like distortions shows their average, and one on another of the host's sites may differ.", "approximate_point_group": "C3v", "shells": [{"nucleus": "⁵⁵Mn", "count": 1, "role": "the defect's own and the one with the most spin in HSE06", "caution": "Some of these results are doubtful; see the notes after them.", "place_Å": "0.00 0.00 0.00", "neighbours": "4 P at 2.46 to 2.49 Å", "spin_on_each_atom": {"HSE06": 4.576, "DD-PBE0": 4.377, "r²SCAN": 4.393, "PBEsol": 4.143, "PBEsol on the mesh": 4.139}, "spin_in_its_sphere_in_HSE06": {"s": 0.039, "p": 0.049, "d": 4.218}, "isotropic_a_MHz": {"HSE06": -82.6, "DD-PBE0": -70.3, "r²SCAN": -30.2, "PBEsol": -59.6, "PBEsol on the mesh": -59.5}, "core's_part_of_a_in_HSE06_MHz": -277, "axial_b_MHz": {"HSE06": -5.2, "DD-PBE0": -5.97, "r²SCAN": -5.73, "PBEsol": -6.42, "PBEsol on the mesh": -3.57}, "principal_values_in_HSE06_MHz": [-93.0, -77.4, -77.4], "axis_of_b_in_HSE06": "-0.58 -0.58 0.58", "quadrupole_coupling_eQVzz/h_MHz": {"HSE06": 27.3, "DD-PBE0": 29.1, "r²SCAN": 28.3, "PBEsol": 28.3, "PBEsol on the mesh": 18.3}, "η_in_HSE06": 0.0, "notes_on_the_results": {"caution": ["Between the one k-point and the mesh, PBEsol differs by over a third in this shell's quadrupole coupling, so every method is rough there."]}}, {"nucleus": "³¹P", "count": 1, "caution": "Some of these results are doubtful; see the notes after them.", "place_Å": "-1.42 -1.44 1.46", "from_the_nearest_atom_with_the_most_spin_Å": 2.49, "neighbours": "1 Mn at 2.49 Å and 3 In at 2.55 to 2.57 Å", "spin_on_each_atom": {"HSE06": -0.155, "DD-PBE0": -0.117, "r²SCAN": -0.113, "PBEsol": -0.067, "PBEsol on the mesh": -0.045}, "spin_in_its_sphere_in_HSE06": {"s": -0.004, "p": -0.111, "d": 0.006}, "isotropic_a_MHz": {"HSE06": -8.21, "DD-PBE0": -3.14, "r²SCAN": -8.22, "PBEsol": -3.81, "PBEsol on the mesh": 1.73}, "axial_b_MHz": {"HSE06": -14.8, "DD-PBE0": -12.1, "r²SCAN": -11.1, "PBEsol": -8.41, "PBEsol on the mesh": -5.74}, "principal_values_in_HSE06_MHz": [-37.9, 6.62, 6.62], "axis_of_b_in_HSE06": "-0.58 -0.58 0.58", "notes_on_the_results": {"caution": ["Between the one k-point and the mesh, PBEsol differs by over a third in this shell's largest hyperfine coupling, so every method is rough there."]}}, {"nucleus": "¹¹⁵In", "count": 3, "place_Å": "-2.92 -2.93 0.00", "from_the_nearest_atom_with_the_most_spin_Å": 4.14, "neighbours": "4 P at 2.56 to 2.58 Å", "spin_on_each_atom": {"HSE06": 0.01, "DD-PBE0": 0.011, "r²SCAN": 0.011, "PBEsol": 0.012, "PBEsol on the mesh": 0.012}, "spin_in_its_sphere_in_HSE06": {"s": 0.006, "p": 0.006, "d": -0.004}, "isotropic_a_MHz": {"HSE06": 35.6, "DD-PBE0": 34.7, "r²SCAN": 35.9, "PBEsol": 34.9, "PBEsol on the mesh": 33.7}, "axial_b_MHz": {"HSE06": 0.83, "DD-PBE0": 0.97, "r²SCAN": 1.11, "PBEsol": 1.15, "PBEsol on the mesh": 1.04}, "principal_values_in_HSE06_MHz": [37.2, 34.7, 34.7], "axis_of_b_in_HSE06": "0.37 0.37 0.85"}, {"nucleus": "¹¹⁵In", "count": 6, "place_Å": "2.92 -2.94 -0.01", "from_the_nearest_atom_with_the_most_spin_Å": 4.14, "neighbours": "4 P at 2.54 to 2.57 Å", "spin_on_each_atom": {"HSE06": 0.012, "DD-PBE0": 0.014, "r²SCAN": 0.014, "PBEsol": 0.016, "PBEsol on the mesh": 0.015}, "spin_in_its_sphere_in_HSE06": {"s": 0.005, "p": 0.007}, "isotropic_a_MHz": {"HSE06": 29.3, "DD-PBE0": 32.4, "r²SCAN": 33.7, "PBEsol": 36.3, "PBEsol on the mesh": 35.3}, "axial_b_MHz": {"HSE06": 1.06, "DD-PBE0": 1.22, "r²SCAN": 1.29, "PBEsol": 1.37, "PBEsol on the mesh": 1.2}, "principal_values_in_HSE06_MHz": [31.4, 28.4, 28.1], "axis_of_b_in_HSE06": "0.59 -0.53 0.61"}, {"nucleus": "¹¹⁵In", "count": 3, "place_Å": "2.90 2.91 0.03", "from_the_nearest_atom_with_the_most_spin_Å": 4.11, "neighbours": "4 P at 2.56 to 2.57 Å", "spin_on_each_atom": {"HSE06": 0.004, "DD-PBE0": 0.006, "r²SCAN": 0.006, "PBEsol": 0.008, "PBEsol on the mesh": 0.01}, "spin_in_its_sphere_in_HSE06": {"s": 0.005, "p": -0.004, "d": -0.003}, "isotropic_a_MHz": {"HSE06": 30.5, "DD-PBE0": 29.6, "r²SCAN": 29.7, "PBEsol": 28.4, "PBEsol on the mesh": 31.7}, "axial_b_MHz": {"HSE06": -0.64, "DD-PBE0": -0.39, "r²SCAN": -0.27, "PBEsol": -0.06, "PBEsol on the mesh": 0.43}, "principal_values_in_HSE06_MHz": [31.3, 31.0, 29.2], "axis_of_b_in_HSE06": "0.60 0.60 -0.53"}, {"nucleus": "³¹P", "count": 3, "place_Å": "-1.44 1.41 -1.41", "from_the_nearest_atom_with_the_most_spin_Å": 2.46, "neighbours": "1 Mn at 2.46 Å and 3 In at 2.54 to 2.55 Å", "spin_on_each_atom": {"HSE06": -0.036, "DD-PBE0": -0.013, "r²SCAN": -0.014, "PBEsol": 0.013, "PBEsol on the mesh": 0.005}, "spin_in_its_sphere_in_HSE06": {"p": -0.045, "d": 0.005}, "isotropic_a_MHz": {"HSE06": 4.79, "DD-PBE0": 9.88, "r²SCAN": 8.36, "PBEsol": 10.0, "PBEsol on the mesh": 8.45}, "axial_b_MHz": {"HSE06": -4.04, "DD-PBE0": -3.5, "r²SCAN": -3.27, "PBEsol": -2.83, "PBEsol on the mesh": -1.62}, "principal_values_in_HSE06_MHz": [9.0, 8.67, -3.28], "axis_of_b_in_HSE06": "-0.22 -0.69 0.69"}, {"nucleus": "¹¹⁵In", "count": 3, "place_Å": "-5.91 -5.91 0.01", "from_the_nearest_atom_with_the_most_spin_Å": 8.35, "neighbours": "4 P at 2.56 to 2.57 Å", "spin_on_each_atom": {"HSE06": 0.0, "DD-PBE0": 0.0, "r²SCAN": 0.0, "PBEsol": 0.0, "PBEsol on the mesh": 0.001}, "spin_in_its_sphere_in_HSE06": {"s": 0.001, "p": -0.001, "d": -0.002}, "isotropic_a_MHz": {"HSE06": 5.76, "DD-PBE0": 5.01, "r²SCAN": 5.03, "PBEsol": 4.46, "PBEsol on the mesh": 4.83}, "axial_b_MHz": {"HSE06": -0.25, "DD-PBE0": -0.22, "r²SCAN": -0.2, "PBEsol": -0.19, "PBEsol on the mesh": -0.15}, "principal_values_in_HSE06_MHz": [6.07, 5.94, 5.26], "axis_of_b_in_HSE06": "0.70 0.70 0.16"}, {"nucleus": "¹¹⁵In", "count": 3, "place_Å": "5.89 5.89 0.01", "from_the_nearest_atom_with_the_most_spin_Å": 8.32, "neighbours": "4 P at 2.56 to 2.57 Å", "spin_on_each_atom": {"HSE06": 0.0, "DD-PBE0": 0.0, "r²SCAN": 0.0, "PBEsol": 0.0, "PBEsol on the mesh": 0.001}, "spin_in_its_sphere_in_HSE06": {"s": 0.001, "p": -0.001, "d": -0.001}, "isotropic_a_MHz": {"HSE06": 5.02, "DD-PBE0": 4.58, "r²SCAN": 4.54, "PBEsol": 4.23, "PBEsol on the mesh": 4.78}, "axial_b_MHz": {"HSE06": -0.24, "DD-PBE0": -0.2, "r²SCAN": -0.2, "PBEsol": -0.16, "PBEsol on the mesh": -0.13}, "principal_values_in_HSE06_MHz": [5.26, 5.25, 4.54], "axis_of_b_in_HSE06": "0.67 0.67 -0.33"}], "agreement_between_methods": {"about": "Each is against HSE06. The overlap is 1 − Σ|s − s′|/Σ(|s| + |s′|) over all atoms, and is 1 where their spins are the same. The counts and the mean are over the shells above that have a principal value of 5 MHz or more in HSE06, and the mean is of the changes' sizes, in the principal value whose axis lies nearest to that of HSE06's largest.", "DD-PBE0": {"overlap_of_the_atoms'_spins": 0.96, "shells_with_the_same_sign_of_a": "8 of 8", "same_strongest_shell": true, "mean_change_in_the_largest_principal_value_percent": 15}, "r²SCAN": {"overlap_of_the_atoms'_spins": 0.96, "shells_with_the_same_sign_of_a": "8 of 8", "same_strongest_shell": true, "mean_change_in_the_largest_principal_value_percent": 18}, "PBEsol": {"overlap_of_the_atoms'_spins": 0.91, "shells_with_the_same_sign_of_a": "8 of 8", "same_strongest_shell": true, "mean_change_in_the_largest_principal_value_percent": 21}}, "host_crystal": {"space_group": "F-43m", "primitive_cell_Å": ["2.9534 -2.9534 0.0000", "-2.9534 0.0000 -2.9533", "2.9534 2.9534 0.0000"], "supercell_matrix": [[-3, -6, -3], [-3, 0, 3], [-3, 0, -3]], "nearest_image_Å": 17.7}, "run_times": ["a rough start in PBEsol or PBEsol+U, an HSE06 relaxation, and the couplings in HSE06 and then in the three other methods, and in PBEsol on a mesh, in VASP (216 atoms): 34,524 s on 32 vCPUs (AMD EPYC)."]}